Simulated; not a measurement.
{"what": "Modifying a surface, as before an etch: added H, on Si(110), with one H on each top Si atom", "coverage": "4 H atoms in the cell, which is 3.2 per nm², or 2/3 for each (1×1) cell of the unreconstructed face", "series": "The coverage changes, through 2, 4, 6, 8 and 12 in the cell.", "method": "Plane-wave PAW DFT in our DFT code, with a smooth cutoff centred on 570 eV, a Γ-centred 3×3 mesh, a dipole correction, and Gaussian smearing of 0.02 eV, extrapolated to zero. Slabs and gases were relaxed in r²SCAN+rVV10. RPBE, rev-vdW-DF2 and HSE06 are single points on the r²SCAN+rVV10 structures and lattice, and of those only rev-vdW-DF2 has dispersion. The cell keeps the untreated lattice, so a modified layer can be strained. Energies have no zero-point, thermal or spin–orbit terms, and none is a barrier. Each slab's energy had a search for lower electronic states, spin-polarised ones included (a lighter one in HSE06). Each gas is the lowest of a few shapes, in each functional's own lowest spin, which needn't be the measured ground state.", "starting_surface": "H₂₄Si₆₀, over 125.4 Å². The slab was cut from the bulk crystal, with 5 atomic layers and an H-capped back. The lowest layer and its H are held.", "search": "Basin hopping with short anneals, on the learned potentials PET-MAD-XS and PET-MAD-S (1.6), which have no spin, tried 4,246 structures, with the added atoms on the surface, in its bonds and beneath it. From the lowest, 200 more were tried on another learned potential. The lowest structures on like materials and at a neighbouring coverage (after a further search) were also tried here, first on a learned potential. The surface's own atoms could move, but none was added or lost. A structure didn't count if a molecule had come off (but for a hydride that hydrogen bonds hold), if two like added atoms had bonded, if one lay among the held atoms, or if it stood over 6 Å above the starting top. DFT calculated 20 of them and relaxed 10, with PET-MAD-S choosing the optimiser's steps. The lowest in this cell needn't be the real surface's form, nor one that it can reach.", "known_errors": "This kind's check against measurements passed for structures, and missed for energies and levels. In r²SCAN+rVV10, 25 bond lengths of adatoms on metals, Si and Ge were off by a mean 1.3% (0.03 Å), and the commonest site was right in all 30 layers, though for I on Ni(100) the lowest structure was a rebuilt one, and not the measured overlayer. It overbound H, O, Cl and I on metals by a mean 12% of the bond to the free atom (0.41 eV in 14 cases, against a mark of 8%), and by 28% in the four with a halogen. On those 14, rev-vdW-DF2 erred by 12% and RPBE by 5%. They take the lowest calculated coverage, which can be below the measured one. In r²SCAN+rVV10, eight changes of a work function, ionisation energy or electron affinity were off by a mean 38% (0.51 eV, against a mark of 25%), and 11 of 12 measured signs were right. The largest error was 87% (2.6 eV), for O on diamond, where the search found a rebuilt layer that the real surface needn't have. No binding energy was checked on a semiconductor. Against nine measured enthalpies of reactions among main-group gases, the bare electronic energies were off by a mean 2% (0.16 eV) in r²SCAN+rVV10, 8% in RPBE, 5% in rev-vdW-DF2 and 2% in HSE06. Against four of tungsten's fluorides, which also lack spin–orbit coupling, r²SCAN+rVV10 overbound by a mean 7% (0.9 eV). Removal energies haven't been checked against measurements, and aren't etch rates. They can jump by several eV between coverages, with how well the hole heals. Of about 1,600 whose remaining atoms another calculation also reached, a fifth were over 10% lower with the rest in its lowest known form. RPBE's removal energies can be far below the others'. In one test each on Si, TiN and HfO₂, relaxing the slabs in RPBE at its own volume raised them by 1, 5 and 19% (up to 0.65 eV), which closed under a fifth of that difference. A second search, twice as hard and from another seed, ended over 0.05 eV a cell above or below the first in 3 of 78 plain overlayers, and in 33 of 76 rebuilt layers. Those 33 differed by a median 3% of the mean reaction energy (0.04 eV), and four by over 10%. On the same structures and one k-point, VASP differed from our DFT code by a mean 0.7% in both 173 reaction energies (0.01 eV) and 100 removal energies (0.03 eV). Lower structures can still have been missed. A rebuilt layer's shift of levels depends on the structure that its search ended in, which all the methods share. In 76 such layers a second search moved it by a mean 22% (0.24 eV) in r²SCAN+rVV10, and by up to 2 eV, with a change of sign. It moved 78 plain overlayers' shifts by a mean 4%, and seven of those by 0.05 to 0.5 eV.", "lowest_structure_in_r²SCAN+rVV10": "Back bonds broken in the cell: 3. Added atoms that lie beneath a neighbour: 0. Atoms other than H, N, O, S and halogens that lie over 1.2 Å from the starting places that they best match: 1 Si (up to 3.9 Å; 1 lifted by over 1.5 Å, and at most 2.0). New bonds among the surface's own atoms: 1 Si–Si.", "reaction_energies_eV (negative is downhill)": [{"reaction": "1/2 H₂(g) → H(surface)", "mean_from_the_starting_surface": {"r²SCAN+rVV10": 0.09, "RPBE": 0.17, "rev-vdW-DF2": 0.1, "HSE06": 0.09}, "methods_on_its_sign": "they agree", "mean_from_2_to_4_in_the_cell": {"r²SCAN+rVV10": -0.03, "RPBE": 0.07, "rev-vdW-DF2": -0.01, "HSE06": -0.02}}, {"reaction": "H(g) → H(surface)", "mean_from_the_starting_surface": {"r²SCAN+rVV10": -2.25, "RPBE": -2.12, "rev-vdW-DF2": -2.33, "HSE06": -2.17}, "methods_on_its_sign": "they agree"}], "taking_off_an_atom": {"about": "The energy to take one atom of the surface into the gas, alone or with ligands from within 5 Å. PET-MAD-S ranked up to 12 unlike atoms that have enough within that reach, mostly with only their own and the nearest others, and DFT relaxed what the easiest of those left behind. That had no further search, so each value is an upper bound on its reaction's energy in this cell. A lone atom was taken from a modified site. Bonds and moves are net changes, since a like atom can drop into the hole. Only these products were tried.", "from_this_surface": [{"leaves_as": "SiH₃(g)", "its_unpaired_electrons_in_r²SCAN+rVV10": 1, "energy_eV": {"r²SCAN+rVV10": 2.98, "RPBE": 2.54, "rev-vdW-DF2": 3.02, "HSE06": 2.88}, "methods_on_the_sign": "they agree", "bonds_cut": {"Si–Si": 1}, "its_ligands": "It had 3 of its 3 ligands already.", "atoms_tried": 12, "largest_move_of_the_rest_Å": 0.09}, {"leaves_as": "SiH₂(g)", "its_unpaired_electrons_in_r²SCAN+rVV10": 0, "energy_eV": {"r²SCAN+rVV10": 3.0, "RPBE": 2.38, "rev-vdW-DF2": 2.74, "HSE06": 2.7}, "methods_on_the_sign": "they agree", "bonds_cut": {"Si–Si": 1, "Si–H": 1}, "net_bonds_gained_by_the_rest": {"Si–H": 1}, "its_ligands": "It had 2 of its 2 ligands already.", "atoms_tried": 12, "largest_move_of_the_rest_Å": 1.93}, {"leaves_as": "SiH₄(g)", "its_unpaired_electrons_in_r²SCAN+rVV10": 0, "energy_eV": {"r²SCAN+rVV10": 2.0, "RPBE": 0.96, "rev-vdW-DF2": 1.74, "HSE06": 1.73}, "methods_on_the_sign": "they agree", "bonds_cut": {"Si–Si": 2, "Si–H": 2}, "net_bonds_gained_by_the_rest": {"Si–Si": 2}, "its_ligands": "It had 2 of its 4 ligands, and took 2 from other atoms.", "atoms_tried": 12, "largest_move_of_the_rest_Å": 1.72, "with_the_rest_in_its_lowest_known_form": {"about": "Another calculation reached a lower structure of the remaining atoms, by taking SiH₂ off the surface with added H (2 in the cell). Getting there from this one may take several hops, which weren't calculated.", "energy_eV": {"r²SCAN+rVV10": 1.0, "RPBE": 0.36, "rev-vdW-DF2": 0.89, "HSE06": 0.77}}}], "from_the_starting_surface": [{"leaves_as": "SiH(g)", "its_unpaired_electrons_in_r²SCAN+rVV10": 1, "energy_eV": {"r²SCAN+rVV10": 6.34, "RPBE": 5.36, "rev-vdW-DF2": 5.85, "HSE06": 6.21}, "methods_on_the_sign": "they agree", "bonds_cut": {"Si–Si": 3}, "net_bonds_gained_by_the_rest": {"Si–Si": 2}, "its_ligands": "It had 1 of its 1 ligand already.", "atoms_tried": 2, "largest_move_of_the_rest_Å": 1.29, "doubts": ["Some of these results are doubtful; see the notes after them."], "notes_on_the_results": {"doubts": ["It has little or no gap in r²SCAN+rVV10, and the mesh was chosen for a slab with one."]}}]}, "the_modified_layer": {"about": "All in r²SCAN+rVV10, as means over each group. For the surface's own atoms, two numbers are the values before and after the modification. Bonds are judged by distance. A back bond joins two of the starting surface's atoms, other than H and terminal groups, and counts as broken once it's 25% longer or another atom has gone into it. ICOHP (more negative for a stronger covalent bond, and not a bond energy) and the bond order ICOBI come from our DFT code's own, still provisional projection, and compare only between bonds of the same elements. Bader's charges are left out where their basins are in doubt. Löwdin's depend on the projection, and show only trends.", "added_atoms": [{"atoms": "4 H, bonded to 1 Si", "height_over_those_Å": 0.79, "Bader_charge_e": -0.67, "Löwdin_charge_e": -0.07, "H–Si": {"length_Å": 1.483, "ICOHP_eV": -6.17, "ICOBI": 0.94}}], "lowest_and_highest_added_atom_over_the_starting_top_Å": [-1.93, 1.73], "mean_distance_to_the_nearest_like_added_atom_Å": {"H": 2.68}, "the_surface's_atoms": [{"atoms": "3 Si, bonded to 1 H of the added atoms", "rise_Å": 0.09, "Bader_charge_e": [0.45, 1.14], "change_of_Löwdin_charge_e": 0.12, "back_bonds_an_atom": {"before": 3.3, "kept": 2.3, "broken": 1.0}, "kept_back_bonds": {"to": "Si", "length_Å": [2.349, 2.342], "ICOHP_eV": [-5.54, -5.59], "ICOBI": [0.94, 0.951]}}, {"atoms": "1 lifted Si, bonded to 1 H of the added atoms", "rise_Å": 2.03, "Bader_charge_e": [0.67, 2.07], "change_of_Löwdin_charge_e": 0.26, "back_bonds_an_atom": {"before": 3.0, "kept": 0.0, "broken": 3.0, "new": {"Si": 1.0}}}], "broken_back_bonds_in_the_cell": 3}, "levels_eV": {"about": "The edges are the highest filled and lowest empty levels on the mesh, from the vacuum over the top face. The whole slab's are often states of its untreated back, so the upper half's take only levels with a third or more of their weight above about the starting slab's middle, and can jump by 1 eV or more as a level crosses that share. They are a thin slab's, which may be surface states, and aren't the bulk's ionisation energy or electron affinity.", "edges": {"r²SCAN+rVV10": {"before": {"whole_slab": [-4.82, -3.59], "upper_half": [-4.82, -3.59]}, "after": {"whole_slab": [-4.89, -3.61], "upper_half": [-4.89, -3.61]}}, "HSE06": {"before": {"whole_slab": [-5.05, -3.4], "upper_half": [-5.05, -3.4]}, "after": {"whole_slab": [-5.13, -3.43], "upper_half": [-5.13, -3.43]}}}, "rise_of_the_vacuum_level_over_the_held_atoms'_potential": {"r²SCAN+rVV10": 0.04, "RPBE": 0.05, "rev-vdW-DF2": 0.04, "HSE06": 0.05}}, "other_structures": {"others_that_r²SCAN+rVV10_relaxed_to_within_0.01_to_0.2_eV_a_cell": 2}, "structure": {"about": "Relaxed in r²SCAN+rVV10, in Cartesian Å, and without its 48 deepest atoms.", "cell": [[11.531, 0.0, 0.0], [0.0, 10.872, 0.0], [0.0, 0.0, 30.0]], "added": ["H 8.77 0.47 13.82", "H 10.51 5.04 11.54", "H 8.69 5.02 11.53", "H 9.62 3.52 10.16"], "others": ["H 6.54 1.36 13.56", "Si 7.86 1.22 12.90", "H 8.44 2.57 12.67", "H 5.72 8.70 12.11", "H 1.97 8.69 12.10", "H 1.96 3.20 12.09", "H 9.60 8.65 12.09", "H 5.70 3.21 12.08", "H 3.84 6.26 12.08", "H 11.51 0.88 12.08", "H 3.85 0.90 12.08", "H 7.02 6.65 12.03", "H 0.67 6.65 12.03", "Si 0.23 5.64 11.03", "Si 7.45 5.64 11.02", "Si 7.69 10.87 10.90", "Si 5.76 9.54 10.88", "Si 11.53 10.86 10.88", "Si 1.94 9.54 10.88", "Si 1.93 4.06 10.87", "Si 9.61 9.51 10.87", "Si 3.85 0.03 10.86", "Si 5.74 4.07 10.86", "Si 3.83 5.41 10.85", "Si 7.68 6.80 8.99", "Si 0.01 6.79 8.99", "Si 9.61 8.14 8.97", "Si 7.68 1.34 8.97", "Si 5.76 8.17 8.97", "Si 1.92 8.17 8.97", "Si 3.84 6.80 8.96", "Si 0.01 1.34 8.96", "Si 1.91 2.72 8.96", "Si 5.77 2.72 8.95", "Si 3.84 1.38 8.95", "Si 9.61 2.68 8.93"]}, "run_times": ["r²SCAN+rVV10 relaxation of the starting surface in our DFT code, with other functionals' single points (84 atoms): 344 s on 16 vCPUs (AMD EPYC).", "r²SCAN+rVV10 relaxations of a gas in our DFT code, with other functionals' single points, 6 runs (1 to 5 atoms): 29 to 682 s each on 8 vCPUs (AMD EPYC).", "relaxations with the treatment undone, on the learned potential PET-MAD-S (1.6): 33 s on 16 vCPUs (AMD EPYC 9755).", "r²SCAN+rVV10 relaxations of the surfaces that products leave behind, in our DFT code, with other functionals' single points, 2 runs (82 to 83 atoms): 886 to 1,883 s each on 16 vCPUs (AMD EPYC).", "HSE06 single points in our DFT code, from r²SCAN+rVV10's states, 2 runs (84 to 88 atoms): 1,144 to 3,331 s each on 32 vCPUs (AMD EPYC 9755, Intel Xeon).", "a look for atoms to remove, on the learned potential PET-MAD-S (1.6), 2 runs: 26 to 53 s each on 16 vCPUs (Intel Xeon).", "basin hopping on the learned potentials PET-MAD-XS and PET-MAD-S (1.6), 3 runs (88 atoms): 739 to 1,119 s each on 16 vCPUs (AMD EPYC, Intel Xeon).", "random changes to structures, with no calculation: 8 s on 4 vCPUs (AMD EPYC).", "relaxations with a learned potential, and not DFT, 3 runs (88 atoms): 1 to 16 s each on one shared H100.", "r²SCAN+rVV10 relaxations of a coverage's candidates in our DFT code, with other functionals' single points (88 atoms): 2,818 s on 16 vCPUs (Intel Xeon)."]}